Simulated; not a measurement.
{"formula": "Y4Pd12Ga", "space_group": "Im-3m", "property": "relaxed structure and formation energy", "method": {"name": "r²SCAN", "program": "dft", "known_error": "On alloys and other crystals with few anions or none in our tests, it missed measured formation enthalpies by 0.05 eV per atom and volumes by 1.5% on average. Its competing phases and elements may have used any of our builds. Put on one zero, their energies agreed within 0.13 meV per atom in nine of ten, but about one magnetic run in fifty ended in another state."}, "notes": ["A learned potential took the relaxation's first steps, and DFT finished it. No distortion of lower symmetry was looked for, except any that an order of spins or orbitals brings, so the crystal may be unstable against one.", "The hull is built from a list of measured and predicted phases of these elements, in the same method. Most of those were relaxed by a learned potential and then loosely by DFT, which in a few left the potential's cell as it was.", "In our tests the cohesive energies of 22 transition metals missed by 0.4 eV per atom on average, and a compound carries its elements' errors in proportion.", "The states at the Fermi level are averaged over about 0.1 eV.", "A label such as Pd1 counts that element's sites, in the structure's order.", "The formation energy is relative to hcp Y (ferromagnetic in r²SCAN, unlike the real metal; the moments lower that metal by about 40 meV per Y atom), fcc Pd (ferromagnetic in r²SCAN, unlike the real metal; the moments lower that metal by about 10 meV per Pd atom) and α-Ga.", "Our list of phases has no other structure of this formula, so none was compared."], "structure": {"cell": {"a": 8.392}, "sites": [["Y", "8c", 0.25, 0.25, 0.25], ["Pd", "12d", 0.25, 0, 0.5], ["Pd", "12e", 0.2859, 0, 0], ["Ga", "2a", 0, 0, 0]], "relaxed_in": "r²SCAN", "before_relaxation": {"source": "a calculated one from the Alexandria database", "space_group": "Im-3m", "cell": {"a": 8.465}, "sites": [["Y", "8c", 0.25, 0.25, 0.25], ["Pd", "12d", 0.25, 0, 0.5], ["Pd", "12e", 0.286, 0, 0], ["Ga", "2a", 0, 0, 0]]}}, "values": {"formation_energy_eV_per_atom": -0.91, "energy_above_hull_meV_per_atom": 0, "cohesive_energy_eV_per_atom": 4.94, "band_gap_eV": 0.0, "states_at_fermi_level_per_eV_per_atom": 0.13, "unenhanced_sommerfeld_coefficient_mJ_per_K2_per_mol_of_atoms": 0.32, "density_g_per_cm3": 9.57, "volume_Å3_per_atom": 17.38, "magnetic_order": "none", "dimensions_of_bonding": 3, "is_polar": false, "nearest_neighbours_Å": {"Pd–Ga": 2.4, "Pd–Pd": 2.76, "Y–Pd": 2.97}, "neighbours": {"Y": "12 Pd (6 at 2.97 and 6 at 2.98 Å) [cuboctahedron]", "Pd1": "8 Pd (4 at 2.76 and 4 at 2.97 Å) and 4 Y at 2.97 Å [cuboctahedron]", "Pd2": "1 Ga at 2.40 Å, 4 Pd at 2.76 Å and 4 Y at 2.98 Å", "Ga": "6 Pd at 2.40 Å [octahedron]"}, "shortest_distances_of_other_pairs_Å": {"Y–Ga": 3.63}, "lowest_mixture_of_other_formulas": [{"formula": "YPd3", "space_group": "Pm-3m", "share_of_atoms": 0.824, "formation_energy_eV_per_atom": -0.883, "structure_is_from": "the Materials Project"}, {"formula": "YPd3Ga2", "space_group": "P6_3/mmc", "share_of_atoms": 0.176, "formation_energy_eV_per_atom": -0.853, "structure_is_from": "Alexandria"}], "energy_above_that_mixture_meV_per_atom": -32}, "notes_on_the_results": {"notes": ["The relaxed crystal is itself among the listed phases, one from Alexandria.", "No lower state came from starting with parallel spins."]}, "run_times": {"relaxation_and_ground_state": ["The learned potential PET-MAD, first guess at the structure, which DFT may not use (17 atoms): 14 s on 4 vCPUs (AMD EPYC).", "r²SCAN single point, 5 runs (17 atoms): from 9 s (5×5×5 k-mesh, light settings) to 17 s (7×7×7 k-mesh) on 4 vCPUs (AMD EPYC), summing to 66 s.", "r²SCAN relaxation (17 atoms, 5×5×5 k-mesh, 6 steps): 7 s on 16 vCPUs (AMD EPYC).", "r²SCAN single point with band energies (17 atoms, 6×6×6 k-mesh, bands at 47 k-points): 9 s on 16 vCPUs (AMD EPYC).", "Together these used 9.6 vCPU-minutes."]}}